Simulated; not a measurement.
{"formula": "Ca2AlF7", "space_group": "Pnma", "property": "Seebeck coefficient against doping and temperature", "of": {"carriers": "holes"}, "method": {"name": "Boltzmann equation at a constant relaxation time, on r²SCAN's bands with spin–orbit coupling", "program": "The DFT code and BoltzTraP2 26.3.1", "known_error": "In our only tests with gaps over 1 eV in r²SCAN, on three oxides and TiCoSb, whose gaps reach 2.2 eV, it fell short of all 14 measured coefficients, typically by a third. Our checks add no k-points between the lines that a note describes, so a value can occasionally be off by several times what they show, above all where many bands cross near an edge, as in a supercell."}, "notes": ["Each mass is that of one parabolic band with as many holes and the same conductivity or Seebeck coefficient.", "The values without an axis are for grains of all orientations side by side.", "While one sign of carrier conducts, the coefficient depends on how the relaxation time changes with energy, and not on its length. The second set of values has scattering in proportion to the density of states, which in doped crystals missed measurements by more, nearly always falling short, and sometimes had the wrong sign.", "Doping only moves the Fermi level in the static crystal's bands, which is crude at 10²¹ per cm³. Phonon drag and polarons are left out, and whether the crystal can be so doped or so heated isn't calculated.", "The remaining notes are on the crystal's structure and ground state.", "The gap of a halide in r²SCAN is typically 25 to 35% too narrow, by our tests."], "caution": "Some of these results are doubtful; see the notes after them.", "values": {"net_doping_per_cm3": [1e+18, 1e+19, 1e+20, 1e+21], "seebeck_coefficient_microvolt_per_K": {"300 K": [797, 599, 400, 197], "600 K": [836, 638, 439, 239], "900 K": [876, 677, 479, 281]}, "seebeck_coefficient_with_scattering_by_density_of_states_microvolt_per_K": {"300 K": [804, 605, 406, 205], "600 K": [829, 630, 432, 230], "900 K": [859, 661, 462, 263]}, "seebeck_coefficient_by_axis_microvolt_per_K": {"a": {"300 K": [800, 602, 403, 198], "600 K": [823, 625, 426, 224], "900 K": [854, 655, 457, 257]}, "b": {"300 K": [767, 569, 371, 179], "600 K": [907, 708, 511, 321], "900 K": [968, 770, 571, 375]}, "c": {"300 K": [791, 593, 395, 202], "600 K": [890, 691, 493, 298], "900 K": [922, 724, 526, 327]}}, "conductivity_over_relaxation_time_1e18_per_ohm_m_s": {"300 K": [0.0017, 0.017, 0.17, 1.6], "600 K": [0.0011, 0.011, 0.11, 1.1], "900 K": [0.00084, 0.0084, 0.084, 0.8]}, "conductivity_over_relaxation_time_by_axis_1e18_per_ohm_m_s": {"a": {"300 K": [0.0043, 0.043, 0.43, 4.2], "600 K": [0.0028, 0.028, 0.28, 2.6], "900 K": [0.0019, 0.019, 0.19, 1.8]}, "b": {"300 K": [0.00035, 0.0035, 0.034, 0.29], "600 K": [0.00028, 0.0028, 0.028, 0.27], "900 K": [0.00031, 0.0031, 0.031, 0.31]}, "c": {"300 K": [0.00037, 0.0037, 0.037, 0.33], "600 K": [0.00032, 0.0032, 0.032, 0.31], "900 K": [0.0003, 0.003, 0.03, 0.3]}}, "fermi_level_below_the_valence_band_top_eV": {"300 K": [-0.19, -0.13, -0.07, -0.01], "600 K": [-0.43, -0.31, -0.19, -0.06], "900 K": [-0.68, -0.5, -0.32, -0.13]}, "conductivity_mass_in_electron_masses": {"300 K": [17, 17, 17, 18], "600 K": [25, 25, 25, 26], "900 K": [33, 33, 34, 35]}, "seebeck_mass_in_electron_masses": {"300 K": [11, 11, 10, 9.3], "600 K": [7.1, 7.1, 7.1, 6.7], "900 K": [6.4, 6.4, 6.4, 6.3]}, "highest_power_factor_over_relaxation_time_1e10_W_per_m_K2_s": {"300 K": 6.2, "600 K": 6.1, "900 K": 6.4}, "doping_at_that_power_factor_per_cm3": {"300 K": 1e+21, "600 K": 1e+21, "900 K": 1e+21}, "seebeck_coefficient_at_that_power_factor_microvolt_per_K": {"300 K": 197, "600 K": 239, "900 K": 281}, "gap_of_these_bands_eV": 8.17}, "structure": {"cell": {"a": 7.677, "b": 6.987, "c": 9.525}, "sites": [["Ca", "4c", 0.1161, 0.25, 0.2415], ["Ca", "4c", 0.3044, 0.25, 0.8936], ["Al", "4c", 0.3118, 0.25, 0.5564], ["F", "4c", 0.0331, 0.25, 0.0088], ["F", "4c", 0.0967, 0.25, 0.6263], ["F", "4c", 0.374, 0.25, 0.1281], ["F", "8d", 0.1294, 0.5712, 0.1853], ["F", "8d", 0.2485, 0.5736, 0.9246]], "relaxed_in": "r²SCAN", "starting_structure": "a measured one from the Crystallography Open Database"}, "ground_state": {"method": "r²SCAN", "program": "dft", "energy_above_hull_meV_per_atom": 1, "magnetic_order": "none"}, "notes_on_the_results": {"notes": ["The holes are so heavy that they may hop rather than move in bands, which the calculation assumes.", "The bands have a gap of 8.17 eV, against a gap of 8.17 eV without spin–orbit coupling.", "Within 0.3 eV of their top, the valence bands have maxima at Γ (one valley), at the zone-boundary point k = (0, 0, 0.5) (one valley, 0.01 eV lower), at the zone-boundary point k = (0.5, 0.5, 0.5) (one valley, shared by 2 bands, 0.11 eV lower), at the zone-boundary point k = (0.5, 0.5, 0) (one valley, 0.18 eV lower) and further off at other points. Here k is in the reciprocal axes of the conventional cell. Valleys with a barrier of under 15 meV between them count as one. Where two bands cross, the interpolation can make the crossing look like a valley.", "The sums count the calculated bands' states within 1.2 eV of the band edges, with BoltzTraP2's limit on the Fermi function's argument (fd._FD_XMAX) set to 60. For the second set, our script finds the mean squared velocity at each energy in bins of 0.005 meV, on up to eight randomly shifted k-meshes.", "BoltzTraP2 interpolated the bands from 205 k-points that symmetry leaves distinct, and misses further points near the edges by about 1 meV. The crystal's lattice planes lie up to 9.5 Å apart, so each k-point near a band edge was put on a line of 12 across the zone, at right angles to those planes. As a check, the sums were repeated with lines of half as many, and with a Fourier series that is smoother from one line to the next, each time with other random shifts. That changes the given tables of Seebeck coefficients and conductivities by 4% or less, with a coefficient's size taken as at least 86 μV/K and at most 500.", "The highest power factor is sought among the dopings of 10¹⁷ to 10²¹ per cm³ that give the coefficient the carriers' own sign, and leave the Fermi level within 0.5 eV of the gap. At 300, 600 and 900 K it is still rising at one of those limits."]}, "run_times": {"this_property": ["r²SCAN+SOC single point with band energies, 3 runs (40 atoms, 24 k-points): from 49 s (bands at 20 k-points) to 1.8 min (bands at 49 k-points) on 16 vCPUs (AMD EPYC), summing to 3.8 min.", "r²SCAN+SOC single point with band energies (40 atoms, 24 k-points, bands at 141 k-points): 21 min on 16 vCPUs (Intel Xeon).", "BoltzTraP2, band interpolation and Boltzmann transport, 3 runs (40 atoms, 40 bands): from 38 s (143 irreducible k-points) to 46 s (205 irreducible k-points) on 4 vCPUs (AMD EPYC), summing to 2.1 min.", "BoltzTraP2, band interpolation and search for valleys (40 atoms, 40 bands, 70 irreducible k-points): 3 s on 4 vCPUs (Intel Xeon).", "Together these used 6.8 vCPU-hours."]}}